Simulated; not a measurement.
{"formula": "Y2Ni3", "space_group": "Immm", "property": "magnetic ground state among collinear orders", "method": {"name": "r²SCAN", "program": "dft", "known_error": "On metals of V to Ni other than oxides and halides in our tests, it told rightly whether a magnet has a net moment or is an antiferromagnet in 82 of 96, made strong magnets' net moments 14% too large on average, and gave moments to 13 of 22 that have no magnetic order. Its competing phases and elements may have used any of our builds. Put on one zero, their energies agreed within 0.13 meV per atom in nine of ten, but about one magnetic run in fifty ended in another state."}, "notes": ["The moments are spins alone, and a site's is that within a sphere whose radius is about 0.4 of its atom's shortest bond.", "A label such as Ni1 counts that element's sites, in the structure's order.", "Moments that are too large can reverse the polarisation's sign, as they do in iron.", "In our tests r²SCAN made most magnetic metals' net moments too large, a few by over half. A weak moment can be several times too large, and even a large one may not be real."], "caution": "Some of these results are doubtful; see the notes after them.", "values": {"magnetic_order": "ferromagnetic", "kind_of_order_is_decided_in_this_method": false, "net_moment_μB_per_formula_unit": 0.22, "magnetisation_T": 0.029, "site_moments_μB": {"Ni1": 0.19, "Ni2": 0.06}, "spin_polarisation_at_fermi_level_percent": -4, "list_of_orders": [{"order": "parallel spins", "energy_meV_per_magnetic_atom": 0}, {"order": "spins opposed in all of the Ni1–Ni1 pairs at 5.26 Å", "energy_meV_per_magnetic_atom": 0.3}, {"order": "no moments", "energy_meV_per_magnetic_atom": 2.3}]}, "structure": {"cell": {"a": 4.172, "b": 5.042, "c": 8.238}, "sites": [["Y", "4i", 0, 0, 0.3039], ["Ni", "2b", 0, 0.5, 0.5], ["Ni", "4g", 0, 0.2507, 0]], "relaxed_in": "r²SCAN", "starting_structure": "a calculated one from the Alexandria database"}, "ground_state": {"method": "r²SCAN", "program": "dft", "energy_above_hull_meV_per_atom": 31}, "notes_on_the_results": {"notes": ["By their coarse meshes of k-points, the list's energies can be several meV off.", "The polarisation is averaged over about 0.1 eV, and is negative since it favours the minority spin.", "Another structure of this formula, one built by analogy with a form of La₂Ni₃, in space group Cmce, lies 18 meV per atom below the crystal.", "The magnetic order is undecided, since the lowest states are too close to rank with confidence. The values are for one of them. DFT often gives a metal weak moments that the real one lacks, so this one's may not be real.", "No state is clearly lower than this one, of those found from six collinear starts. The list's distances and energies, per magnetic atom, are from rougher runs with fewer k-points, on the structure relaxed from parallel spins. With the full k-points, and relaxed only where that promised a gain, the best other state lies 0.1 meV per magnetic atom higher. One rougher run, whose opposed spins are slight within the atomic spheres, ended 1.0 meV per magnetic atom above parallel spins, and isn't counted among the other states. The atoms that count as magnetic here are 1/3 of the Ni."]}}